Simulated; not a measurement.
{"formula": "CsLiHgTe2", "space_group": "I-4m2", "property": "point defect", "of": {"defect": "Mg on Li's site"}, "method": {"name": "HSE06 supercell at one k-point, with the atoms held where r²SCAN+rVV10 left them after a search in PBEsol, and corrected for its size", "program": "VASP 6.6.1, with our DFT code for the band gap and the permittivities, and pydefect 0.10.1 for the correction"}, "notes": ["Charges from +1 to −1 were calculated, in a supercell of 50 atoms whose images lie 10.7 Å apart. There, at one mean-value k-point, away from Γ, VASP relaxed nine defect structures with PBEsol, and then, with r²SCAN+rVV10, the best at each charge that the defect held. A relaxation stops, often at its first step in the second functional, once it is predicted to gain under 4 meV more in the first or 8 meV in the second, and that gain is counted. One that runs out of steps may have up to 50 meV left. The size correction (after Kumagai and Oba) uses a static permittivity of 10.1 to 13.8 by axis.", "Only the nearest neighbours are listed, so longer bonds may be left out.", "A shallow level's depth isn't the hybrid's own, since the model takes its mass and permittivity from the study in r²SCAN.", "The remaining notes are on the crystal's structure and ground state.", "Without spin–orbit coupling, a narrow gap in r²SCAN+rVV10 of a compound of Sb, Te, Hg or Tl can be too wide as well as too narrow.", "With spin–orbit coupling a gap in r²SCAN+rVV10 is usually too narrow, so it needn't be nearer the real one than the gap without."], "caution": "The crystal's structure or ground state is in some doubt; see the notes after the results.", "values": {"host_band_gap_eV": 1.5, "stable_charges": [1, 0], "transition_levels": [{"charges": "+1/0", "above_valence_band_eV": 1.49, "below_conduction_band_eV": 0.01, "kind": "shallow donor"}]}, "structure": {"cell": {"a": 4.621, "c": 15.528}, "sites": [["Cs", "2a", 0, 0, 0], ["Li", "2c", 0, 0.5, 0.25], ["Hg", "2d", 0, 0.5, 0.75], ["Te", "4e", 0, 0, 0.3593]], "relaxed_in": "r²SCAN+rVV10", "starting_structure": "a guess, made by putting other elements into another crystal's structure, and relaxing or resizing it with learned potentials"}, "ground_state": {"method": "r²SCAN+rVV10", "program": "our DFT code", "energy_above_hull_meV_per_atom": 0, "magnetic_order": "none"}, "notes_on_the_results": {"notes": ["VASP then ran HSE06 on three of the defect's structures and on the perfect cell, with the atoms held. Those are the states that were stable in r²SCAN or might become so, and the hybrid hasn't tested any other charge. The valence-band top is the perfect cell's highest level, moved by r²SCAN's step from its k-point to the true top, and the gap of 1.5 eV is HSE06's by our DFT code. These values leave out spin–orbit coupling, which narrows the ground state's gap by 0.22 eV.", "As the Fermi level rises through the gap, the defect's charge goes from +1 to 0. (+1/0) is shallow: no deeper state of its electron was found, and a hydrogen-like model with a calculated band mass of 0.17 free-electron masses binds it by roughly 0.015 eV. No negative state was found to be stable in the gap (though the crossing (+1/−1) lies only 0.35 eV inside the conduction band).", "Counting from the valence-band top, the study from r²SCAN+rVV10's energies, in the same gap, has (+1/0) shallow, about 0.015 eV from the conduction-band bottom by a hydrogen-like model.", "At a charge of +1, it has 4 Te at 2.82 Å and 4 Hg at 3.40 Å, where Li had 4 Te at 2.87 Å and 4 Hg at 3.27 Å.", "At a charge of −1 the extra electrons spread widely from each of the search's usual starting structures that settled in PBEsol, whose conduction band lies too low. So three distorted starting structures were relaxed again at a k-point where that band lies 0.32 eV higher. The lowest structure that kept those electrons localised was relaxed in r²SCAN+rVV10 at the usual k-point, and kept them there too.", "The remaining notes are on the crystal's structure and ground state.", "Learned potentials relaxed some other structures of this formula and put them higher, and DFT didn't calculate them, so one may still be lower."], "on_the_method": {"known_error": "Twenty donors' levels were 0.13 eV from measured ones on average, but the eight deeper than 0.1 eV were 0.3 off and the worst 1.2."}}, "run_times": {"this_property": ["Our DFT code, r²SCAN single point, 2 runs (5 atoms): 5 s (75 k-points) and 7 s (243 k-points) on 4 vCPUs (Intel Xeon).", "Our DFT code, r²SCAN single point with band energies, 3 runs (5 atoms): from 9 s (75 k-points, bands at 3 k-points) to 16 s (75 k-points, bands at 54 k-points) on 4 vCPUs (Intel Xeon), summing to 36 s.", "Our DFT code, HSE06 single point (5 atoms, 147 k-points): 51 s on 16 vCPUs (Intel Xeon).", "Our DFT code, r²SCAN DFPT Γ-point phonons, permittivity and Born charges with their ground state (5 atoms, 147 k-points, 588-point k-mesh for the density and further k-points of its own for the field's response): 61 s on 16 vCPUs (Intel Xeon).", "pydefect, finite-size charge corrections, 14 runs: 2 to 4 s each on 4 vCPUs (AMD EPYC), summing to 40 s.", "Its runs, timed or not, include those on the perfect crystal, and the semilocal search for the defect's structures."]}}